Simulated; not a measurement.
{"formula": "AgGeTe4", "space_group": "P2_1/m", "property": "Bader charges", "method": {"name": "r²SCAN+rVV10, with Bader's analysis of the density", "program": "our DFT code", "known_error": "In our tests on over 100 crystals, our DFT code's and VASP's mean charges of an element differed by 0.01 e in the median, and by about 0.3 e at most, in perchlorates, where our DFT code's match a calculation with all the electrons."}, "notes": ["Sites are numbered by element in the order of the structure's list, and are given only where an element's atoms differ by 0.05 e or more.", "A Bader charge is not an oxidation state: in a salt it's usually smaller, and in an alloy it also counts how the atoms share the space.", "Our own script averages the atoms' charges, and gives any maximum of the density on a bond between two like atoms of a non-metal or metalloid to those atoms.", "Electrons between the atoms, as in an electride, count as an atom's unless the density has a maximum there.", "The values leave out spin–orbit coupling."], "structure": {"cell": {"a": 4.497, "b": 7.817, "c": 10.193, "beta": 92.83}, "sites": [["Ag", "2a", 0, 0, 0], ["Ge", "2e", 0.1744, 0.25, 0.3697], ["Te", "2e", 0.54, 0.25, 0.0467], ["Te", "2e", 0.8252, 0.25, 0.5834], ["Te", "4f", 0.1768, 0.5017, 0.7436]], "relaxed_in": "r²SCAN+rVV10", "starting_structure": "a calculated one from the Alexandria database"}, "values": {"mean_charges_e": {"Ag": 0.18, "Ge": 0.39, "Te": -0.14}, "charges_of_unlike_sites_e": {"Te1": -0.28, "Te2": -0.18, "Te3": -0.06}, "mean_basin_volumes_Å3": {"Ag": 20.8, "Ge": 23.1, "Te": 33.7}}, "ground_state": {"method": "r²SCAN+rVV10", "program": "our DFT code", "energy_above_hull_meV_per_atom": 85, "magnetic_order": "none"}, "run_times": {"this_property": ["Our DFT code, r²SCAN+rVV10 single point with Bader charges (12 atoms, 270 k-points): 36 s on 16 vCPUs (Intel Xeon)."]}}